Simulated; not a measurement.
{"formula": "KPb2UBr8", "space_group": "P2/m", "property": "Bader charges", "method": {"name": "r²SCAN+U (U = 1 eV on uranium), with Bader's analysis of the density", "program": "our DFT code", "known_error": "In our tests on over 100 crystals, our DFT code's and VASP's mean charges of an element differed by 0.01 e in the median, and by about 0.3 e at most, in perchlorates, where our DFT code's match a calculation with all the electrons."}, "notes": ["Sites are numbered by element in the order of the structure's list, and are given only where an element's atoms differ by 0.05 e or more.", "A Bader charge is not an oxidation state: in a salt it's usually smaller, and in an alloy it also counts how the atoms share the space.", "Our own script averages the atoms' charges, and gives any maximum of the density on a bond between two like atoms of a non-metal or metalloid to those atoms.", "The values leave out spin–orbit coupling.", "The remaining notes are on the crystal's structure and ground state.", "The ground state's moments on uranium are the spins alone, without the orbital moments that spin–orbit coupling brings. The real moments on uranium, and their order, may be quite different, or they may vanish.", "Without spin–orbit coupling, the gap in r²SCAN+U of a compound of Pb, Bi or Po can be far wider than the real one, as it is in PbTe and Bi₂Te₃.", "With spin–orbit coupling a gap in r²SCAN+U is usually too narrow, so it needn't be nearer the real one than the gap without.", "r²SCAN+U can choose the wrong magnetic order, or give one to a crystal that really has none."], "caution": "The crystal's structure or ground state is in some doubt; see the notes after the results.", "structure": {"cell": {"a": 6.886, "b": 9.222, "c": 7.232, "beta": 90.61}, "sites": [["K", "1a", 0, 0, 0], ["Pb", "2l", 0.5, 0.2448, 0.5], ["U", "1b", 0, 0.5, 0], ["Br", "2m", 0.2646, 0, 0.6353], ["Br", "2n", 0.242, 0.5, 0.665], ["Br", "4o", 0.2486, 0.272, 0.1528]], "relaxed_in": "r²SCAN+U (U = 1 eV on uranium)", "starting_structure": "a calculated one from the Alexandria database"}, "values": {"mean_charges_e": {"K": 0.85, "Pb": 1.24, "U": 2.04, "Br": -0.67}, "charges_of_unlike_sites_e": {"Br1": -0.63, "Br2": -0.68, "Br3": -0.69}, "mean_basin_volumes_Å3": {"K": 21.8, "Pb": 26.4, "U": 23.1, "Br": 43.3}}, "ground_state": {"method": "r²SCAN+U", "program": "our DFT code", "energy_above_hull_meV_per_atom": 40, "magnetic_order": "ferromagnetic", "kind_of_order_is_decided_in_this_method": false}, "notes_on_the_results": {"notes": ["The basins leave out 3% of the cell, where the density is under 0.001 electrons per bohr³.", "The remaining notes are on the crystal's structure and ground state.", "The magnetic order is undecided, since the lowest states are too close to rank with confidence."]}, "run_times": {"this_property": ["Our DFT code, r²SCAN+U single point with Bader charges (12 atoms, 96 k-points, spin-polarised): 1.9 min on 16 vCPUs (Intel Xeon)."]}}